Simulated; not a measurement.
{"formula": "ErNiIn", "space_group": "P-62m", "property": "electron–phonon coupling and superconductivity", "method": {"name": "Harmonic phonons and their coupling to the electrons by linear response in r²SCAN, without spin–orbit coupling, and then the isotropic Eliashberg equations, with an assumed μ* of 0.13, the conventional value (arXiv:cond-mat/9604124), which we take at the phonons' root mean square energy", "program": "our DFT code", "known_error": "In our tests on 39 superconductors it gave 0.3 to 5.5 times the measured transition temperature, and typically 1.3 times, on 20 its λ was typically 1.5 times the value inferred from experiment, and a few metals that hardly superconduct, or don't, got transitions of up to 12 K, but no crystal in those tests has 4f moments."}, "notes": ["The mesh of phonons stands for a supercell 11 Å wide. The electrons' smearing of 0.4 eV, with which the phonons were calculated, can hide a weak charge-density wave. For the sums over the Fermi surface, the phonons and their coupling were interpolated onto a much denser mesh.", "Spin fluctuations are left out, and if they are strong here they would lower the transition, or remove it. The 4f moments of Er, which would break the pairs and could remove any transition, are left out.", "In our test, V and two compounds of Ni got three to five times their measured transitions, and other crystals that are rich in V, Cr or Ni may too.", "Our own script gets the gap at 0 K, which is Δ and not 2Δ, from the isotropic transition by Mitrović's fit, the coherence length from that gap, and the penetration depth from λ and the plasma energy, as means over directions for a crystal without defects.", "The remaining notes are on the crystal's structure and ground state.", "Er is calculated as trivalent, with its 4f electrons held in the core, so their moment and levels are left out. Its PAW file is pslibrary's, regenerated with an added f projector that was set by agreement with VASP."], "structure": {"cell": {"a": 7.375, "c": 3.708}, "sites": [["Er", "3f", 0.4104, 0, 0], ["Ni", "1a", 0, 0, 0], ["Ni", "2d", "1/3", "2/3", 0.5], ["In", "3g", 0.7445, 0, 0.5]], "relaxed_in": "r²SCAN", "starting_structure": "a calculated one from the Materials Project"}, "values": {"electron_phonon_coupling_lambda": 0.55, "lambda_by_the_element_that_moves": {"Er": 0.24, "Ni": 0.13, "In": 0.18}, "three_lowest_branches_share_of_lambda_percent": 28, "most_strongly_coupled_share_of_the_zone_that_gives_half_of_lambda_percent": 42, "superconducting_temperature_without_4f_moments_K": 1.2, "superconducting_temperature_at_other_mu_star_without_4f_moments_K": {"0.10": 2.0, "0.16": 0.71}, "superconducting_temperature_anisotropic_without_4f_moments_K": 1.3, "superconducting_temperature_by_mcmillans_formula_without_4f_moments_K": 1.4, "superconducting_temperature_by_allen_and_dynes_formula_without_4f_moments_K": 1.4, "superconducting_gap_without_4f_moments_meV": 0.19, "gap_spread_without_4f_moments_percent": 51, "london_penetration_depth_without_4f_moments_nm": 64, "coherence_length_without_4f_moments_nm": 260, "sommerfeld_coefficient_with_phonon_enhancement_mJ_per_K2_per_mol_of_formula_units": 9.0, "states_of_both_spins_at_fermi_level_per_eV_per_atom": 0.82, "plasma_energy_eV": 3.8, "root_mean_square_fermi_speed_1e6_m_per_s": 0.37, "coupling_weighted_logarithmic_mean_phonon_energy_meV": 11, "coupling_weighted_root_mean_square_phonon_energy_meV": 13, "lambda_times_mean_square_phonon_energy_meV2": 95, "phonon_energy_below_which_half_of_lambda_lies_meV": 11, "highest_phonon_energy_meV": 27}, "ground_state": {"method": "r²SCAN", "program": "our DFT code", "energy_above_hull_meV_per_atom": 6, "magnetic_order_without_4f_moments": "none"}, "notes_on_the_results": {"notes": ["The anisotropic transition temperature is from equations that let the gap vary over the Fermi surface, and follow the density of states away from the Fermi level. At a quarter of that temperature, the middle 90% of the states at the Fermi level have gaps of 0.13 to 0.23 meV, a spread of 51% of their mean.", "With an eighth of the points on the mesh for the Fermi surface, λ comes out within 1%, and the transition within 0.1 K. The density of states on the mesh for the Fermi surface is 6% below the converged one, so λ is probably about as much too low. The figure that is given for the states at the Fermi level is the converged one, and not the mesh's. The phonons' own mesh wasn't refined. At q = (0, 0, 0.5) and q = (0.5, 0, 0.5) in the reciprocal axes of the cell that is given, where a distortion would double the primitive cell, the phonons are merely interpolated, so an instability there could be missed."]}, "run_times": {"this_property": ["Our DFT code, r²SCAN single point, 2 runs (9 atoms): 10 s (54 k-points) and 32 s (637 k-points) on 4 vCPUs (AMD EPYC).", "Our DFT code, r²SCAN relaxation (9 atoms, 250 k-points, 6 steps): 35 s on 4 vCPUs (AMD EPYC).", "Our DFT code, r²SCAN relaxation (9 atoms, 637 k-points, 5 steps): 15 s on 16 vCPUs (AMD EPYC).", "Our DFT code, r²SCAN DFPT electron–phonon coupling with its ground state, Boltzmann resistivity and Eliashberg equations (9 atoms, 324 k-points, 12-point q-mesh, 6,144-point fine k- and q-mesh): 16 min on 60 vCPUs (Intel Xeon).", "Together these used 16 vCPU-hours."]}}